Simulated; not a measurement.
{"formula": "Cu2Mg3(AsO4)3", "space_group": "C2/c", "property": "band gap", "method": {"name": "HSE06, without phonons or spin–orbit coupling", "program": "dft", "known_error": "In our tests on nine magnetic oxides of copper, HSE06's gap was always wider than the measured one, by 1.4 eV on average."}, "notes": ["Coordinates of k are in the reciprocal axes of the conventional cell.", "The remaining notes are on the crystal's structure and ground state.", "r²SCAN can choose the wrong magnetic order, or give one to a crystal that really has none."], "caution": "The crystal's structure or ground state is in some doubt; see the notes after the results.", "values": {"band_gap_eV": 2.5, "gap_type": "indirect, but nearly direct", "valence_top_at": "Γ", "conduction_bottom_at": "zone-boundary point k = (0, 0, 0.5)", "least_direct_gap_eV": 2.51, "least_direct_gap_at": "Γ", "sizes_of_the_largest_moments_within_atomic_spheres_μB": {"Cu": 0.75}}, "structure": {"cell": {"a": 11.907, "b": 12.88, "c": 6.711, "beta": 112.84}, "sites": [["Cu", "4a", 0, 0, 0], ["Cu", "4e", 0, 0.4977, 0.25], ["Mg", "4e", 0, 0.7419, 0.25], ["Mg", "8f", 0.2126, 0.1573, 0.6192], ["As", "4e", 0, 0.2889, 0.25], ["As", "8f", 0.2321, 0.1177, 0.1228], ["O", "8f", 0.0363, 0.2197, 0.4782], ["O", "8f", 0.1075, 0.3819, 0.2668], ["O", "8f", 0.1155, 0.3911, 0.8158], ["O", "8f", 0.162, 0.1728, 0.8787], ["O", "8f", 0.1695, 0.0022, 0.6109], ["O", "8f", 0.2151, 0.1891, 0.3188]], "relaxed_in": "r²SCAN", "starting_structure": "a calculated one from the Materials Project"}, "ground_state": {"method": "r²SCAN", "program": "dft", "energy_above_hull_meV_per_atom": 0, "band_gap_eV": 0.46, "magnetic_order": "antiferromagnetic", "kind_of_order_is_decided_in_this_method": false}, "notes_on_the_results": {"notes": ["The remaining notes are on the crystal's structure and ground state.", "The magnetic order is undecided, since the lowest states are too close to rank with confidence."]}, "run_times": {"this_property": ["HSE06 single point with band energies (40 atoms, 18 k-points, bands at 7 k-points, spin-polarised): 1.8 min on 32 vCPUs (AMD EPYC)."]}}